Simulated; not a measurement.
{"what": "the In 3d and O 1s XPS lines at a defect", "defect": "In in place of Al", "place": "1.4 Å into the amorphous Al₂O₃ from interface 1, amorphous InGaZnO₄ under amorphous Al₂O₃", "stack": "amorphous Al₂O₃ on amorphous InGaZnO₄", "series": ["XPS lines: In on the Al site of amorphous Al₂O₃ in a stack of amorphous Al₂O₃ on amorphous InGaZnO₄, by its depth at interface 1, amorphous InGaZnO₄ under amorphous Al₂O₃"], "model": "The clean cell has 270 atoms and is 11.0 × 11.0 Å in the plane. It repeats 14 Å of amorphous InGaZnO₄ and 11 Å of amorphous Al₂O₃, with no vacuum. The periodic stack has 14 Å of amorphous InGaZnO₄ and 11 Å of amorphous Al₂O₃, with two abrupt interfaces and no hydrogen. Both glasses were melted and quenched together, with walls to keep their cations from mixing, on the learned potential NEP89, and then annealed on the learned potential PET-MAD, while a restraint kept the layers from polarising along the normal. This one was chosen from 8 that r²SCAN relaxed, by their energies, gaps, built-in fields and odd coordinations. r²SCAN aged it by keeping whichever of 630 local disturbances lowered it, and relaxed its atoms and its period at a fixed area. The disorder of so small a cell leaves a built-in field of about 0.4 V/nm in the amorphous InGaZnO₄, in r²SCAN. It is one model of many possible local structures.", "method": "XPS binding energies by ΔSCF in VASP 6.6.1, with plane waves to 420 eV and PAW potentials, in the screened hybrid HSE06, the meta-GGA r²SCAN and the GGA PBEsol, each self-consistent. A binding energy is the total energy with one core electron taken from one atom, less the ground state's, with the atoms held. The valence electrons relax about the hole. The hole is spherical and has no spin, and the other core electrons are frozen, so there are no multiplets, spin–orbit splittings, satellites or widths. The structures were relaxed beforehand in our DFT code's HSE06. The runs have the one k-point (¼, ¼, ¼). The electron leaves the cell, and the hole's periodic images are removed by this study's own solution of Komsa and Pasquarello's model, with the layers' calculated optical permittivities. That leaves a lone hole at its nearest interface, with the thick layer on each side going on for ever, and with any layer of under 8.5 Å between them as it is. No layer has free carriers. The defect has the lowest form that a search found near its site, from starts that were built by rule or proposed by learned potentials. It's named as it was built, and its bonds show what it became. Only a few of the added and near atoms have a hole. Most near ones were picked for a bond to an added atom or for the largest change of their potential in our DFT code, so they aren't typical. Each charge has the spin that a search for lower electronic states found in our DFT code, and keeps it with the hole. Of the charges that stayed at the defect, those given are up to three that HSE06 has lowest as the Fermi level crosses the upper half of the gap of amorphous InGaZnO₄, with the one at its top, and the neutral one of a bare O vacancy. None under −4 was tried, and those over +4 only for some impurities and added protons. The defect's own images are removed by that model too, with static permittivities, and its cell is lined up with the clean stack at the far atoms. The PAW files are Al_GW, Ga_d, In_d, O and Zn. VASP's warning from BRMIX comes once, as a charged cell's run starts from neutral atoms' densities, and is harmless there. Where mixing didn't settle, a run went on by direct minimisation, and any error from FEXCP is that first try's.", "known_errors": "Against measurements, this study's HSE06 values (r²SCAN's at metals) were off on average by 0.32 eV (28.4%) in 55 shifts of atoms at interfaces or defects (with the right sign in 50 of the 51 of 0.3 eV or more), 0.33 eV (12.1%) in 16 shifts between layers (with the right sign in 16 of the 16 of 0.3 eV or more) and 0.42 eV (42% of a typical shift of 1 eV) in 38 lines counted from another element's or from a metal's Fermi level. Our marks are 25% with nine right signs in ten for each of the first two groups, and 0.5 eV for the third. By those, the first misses. Without GeO₂'s values, whose miss led us to change Ge's PAW file, the first group was 0.29 eV (26.6%) off, and the first misses. 49 more measured values have no calculated one. A measured peak's assignment to a bonding is itself often inferred, and some were measured on another shell, as Ga's and Ge's 3d. Of the shifts in the first two groups, In's 2 were 0.20 eV (41%) off, too small; O's 12 were 0.50 eV (32.1%) off. As a test of the frozen core, HSE06's shifts between gas molecules were set against all-electron ΔSCF in PySCF: In 3d was, in one shift, within 0.01 eV (1%); O 1s was, on average over 15 shifts, 0.02 eV (1%) off. In r²SCAN, a cell of twice the area moved six shifts in three clean stacks by up to 0.04 eV (4% of a shift of 1 eV), and a 4 × 4 mesh of k-points by up to 0.01. A shift between two layers includes this model's interface dipole. Its error can only be judged from the band offsets, which have the functional's own error too. In our DFT code's HSE06 its barrier for holes from amorphous InGaZnO₄ into amorphous Al₂O₃, as a mean over its interfaces, is 1.21 eV (127%) under one laboratory's measurement, and has the opposite sign, so which side's band edge is the higher is probably wrong here. Over this study's defects the size checks average 0.02, 0.03 and 0.07 eV at charges 0, ±1 and ±2 (about 9, 3 and 6% of the initial-state changes), though far-reaching forms have none. At ±3 and ±4, where few have one, the correction for the defect's images averages 0.4 eV (25%). No higher charge has one, so those are the least sure. ", "notes": ["With the defect in charge 0, O215 lies 2.5 Å from its own site in the clean stack; 14 bonds beyond the defect's own atoms have formed or broken, so the changes include a rearrangement of the stack."], "conventions": "A shift is positive where the binding energy is higher, and counts from a layer's mean line in the clean stack: In 3d and O 1s from that of the amorphous InGaZnO₄ and O 1s from that of the amorphous Al₂O₃. A mean line is that of the layer's regular inner atoms, with their mean initial state and the mean screening of up to three of them. A shift's initial-state part is that of the core's Kohn–Sham level in the ground state, and its final-state part is the rest, which comes from how the hole is screened. Where both layers have an element, each atom's shift counts from the layer in which it lies. No shift between the two layers is given, since this model's interface dipole is probably far from a real stack's. Each binding energy is calculated as a difference from the same line in a gas, and put on an absolute scale by the measured O 1s at 539.9 eV in H₂O (as given in Huang, J. Chem. Theory Comput., 20, 7990, 2024). A shift uses no measured value. The valence edge of amorphous InGaZnO₄ is its bulk's, at the layer's middle in the clean stack, in each functional's own bands, and a crystal's includes spin–orbit coupling. Its distance from this cell's last filled level is our DFT code's, with r²SCAN's for PBEsol. A measurement from the Fermi level is higher by that level's height over the edge. An IAO charge is an atom's charge in our DFT code's intrinsic atomic orbitals, in HSE06, without the hole. Atoms keep their numbers in the clean stack. A depth counts from the plane that divides two layers, which an interface's own atoms can lie on either side of. Interface 1 is amorphous InGaZnO₄ under amorphous Al₂O₃. Interface 2 is amorphous InGaZnO₄ over amorphous Al₂O₃. Added atoms follow the last. A change is an atom's binding energy with the defect, less its own in the clean stack. Places in Å count from the defect's centre, with z across the layers. In the model of the images the defect is three Gaussian charges of either sign, at that centre and 4 Å above and below it, which add up to its own and are fitted to the far atoms' levels.", "mean_lines_of_the_clean_stack": [{"line": "In 3d", "layer": "amorphous InGaZnO₄", "inner_atoms": 13, "of_which_a_hole_counts_in_the_mean": 3, "shift_eV": "the zero", "In 3d binding energy from the valence edge of amorphous InGaZnO₄, less that of gaseous InCl₃ from the vacuum, eV": {"HSE06": -11.09, "r²SCAN": -10.32, "PBEsol": -10.08}, "standard_deviation_of_their_initial_state_shifts_in_PBEsol_eV": 0.17, "slope_of_the_layer's_initial_state_shifts_along_z_in_PBEsol_eV_per_nm": -0.08, "part of the line that is screening by the other layers, in the continuum model, eV": 0.02}, {"line": "O 1s", "layer": "amorphous InGaZnO₄", "inner_atoms": 45, "of_which_a_hole_counts_in_the_mean": 3, "shift_eV": "the zero", "O 1s binding energy from the valence edge of amorphous InGaZnO₄, eV": {"HSE06": 527.74, "r²SCAN": 528.57, "PBEsol": 528.93}, "standard_deviation_of_their_initial_state_shifts_in_PBEsol_eV": 0.34, "slope_of_the_layer's_initial_state_shifts_along_z_in_PBEsol_eV_per_nm": -0.08, "part of the line that is screening by the other layers, in the continuum model, eV": 0.02}, {"line": "O 1s", "layer": "amorphous Al₂O₃", "inner_atoms": 40, "of_which_a_hole_counts_in_the_mean": 3, "shift_eV": "the zero", "standard_deviation_of_their_initial_state_shifts_in_PBEsol_eV": 0.42, "slope_of_the_layer's_initial_state_shifts_along_z_in_PBEsol_eV_per_nm": 0.22, "part of the line that is screening by the other layers, in the continuum model, eV": -0.05}], "the_same_atoms_in_the_clean_stack": [{"atom": "O62", "place": "0.8 Å into the amorphous Al₂O₃ from interface 1", "bonds_angstrom": {"Al182": 1.798, "Al192": 1.819, "Al179": 1.83}, "bond_angles_degrees": [108, 115, 129], "iao_charge": -0.89, "O 1s shift, eV": {"HSE06": 0.25, "r²SCAN": 0.23, "PBEsol": 0.2}, "parts_of_PBEsol's_shift_eV": {"initial_state": 0.3, "final_state": -0.1}}, {"atom": "O215", "place": "2.6 Å into the amorphous Al₂O₃ from interface 1", "bonds_angstrom": {"Al154": 1.765, "Al164": 1.802, "Al192": 1.852}, "bond_angles_degrees": [96, 124, 138], "iao_charge": -0.89, "O 1s shift, eV": {"HSE06": 0.3, "r²SCAN": 0.29, "PBEsol": 0.25}, "parts_of_PBEsol's_shift_eV": {"initial_state": 0.18, "final_state": 0.07}}], "with_the_defect": [{"charge": "0", "net_spin_moment_mu_B": 0, "Fermi levels at which our DFT code's HSE06 has it lowest of the charges that stayed at the defect, in eV over the valence edge of amorphous InGaZnO₄ where that layer comes nearest, in a gap of 2.62 eV": [0.0, 2.62], "place": "1.4 Å into the amorphous Al₂O₃ from interface 1", "new_bonds_angstrom": {"In21–O72": 2.39, "In37–O218": 2.48, "In39–O117": 2.17, "Zn44–O104": 2.28, "O62–In271": 2.01, "O98–Al164": 1.81, "O113–In271": 2.0, "O115–In271": 2.2, "Al157–O215": 1.88, "Al174–O215": 1.91, "O210–In271": 2.09}, "broken_bonds_angstrom": {"In22–O65": 3.0, "In25–O117": 2.66, "In37–O100": 2.77, "In39–O72": 3.14, "O98–Al157": 4.22, "O98–Al174": 3.89, "Al164–O215": 4.31}, "atoms_with_a_hole": [{"atom": "In271", "which": "added", "place": "1.4 Å into the amorphous Al₂O₃ from interface 1", "bonds_angstrom": {"O113": 1.996, "O62": 2.014, "O210": 2.093, "O115": 2.199}, "iao_charge": 1.35, "In 3d shift, eV": {"HSE06": 0.45, "r²SCAN": 0.48, "PBEsol": 0.46}, "parts_of_PBEsol's_shift_eV": {"initial_state": 0.2, "final_state": 0.26}}, {"atom": "O62", "which": "bonded to the added In", "place": "0.7 Å into the amorphous Al₂O₃ from interface 1", "bonds_angstrom": {"Al192": 1.769, "Al179": 1.786, "In271": 2.014}, "bond_angles_degrees": [111, 112, 128], "iao_charge": -0.88, "O 1s shift, eV": {"HSE06": 0.0, "r²SCAN": -0.05, "PBEsol": -0.06}, "parts_of_PBEsol's_shift_eV": {"initial_state": 0.35, "final_state": -0.41}, "change_eV": {"HSE06": -0.25, "r²SCAN": -0.28, "PBEsol": -0.25}, "parts_of_PBEsol's_change_eV": {"initial_state": 0.05, "final_state": -0.3}}, {"atom": "O215", "which": "2.8 Å from the defect's centre", "place": "3.2 Å into the amorphous Al₂O₃ from interface 1", "bonds_angstrom": {"Al192": 1.836, "Al157": 1.876, "Al174": 1.905, "Al154": 2.154}, "iao_charge": -0.89, "O 1s shift, eV": {"HSE06": 0.49, "r²SCAN": 0.48, "PBEsol": 0.45}, "parts_of_PBEsol's_shift_eV": {"initial_state": 0.58, "final_state": -0.13}, "change_eV": {"HSE06": 0.2, "r²SCAN": 0.19, "PBEsol": 0.2}, "parts_of_PBEsol's_change_eV": {"initial_state": 0.4, "final_state": -0.2}}], "near_atoms_angstrom": {"In271": [0.0, 0.0, 0.0], "O113": [1.64, 1.14, -0.09], "O62": [-1.64, -0.95, -0.7], "O210": [0.07, -1.29, 1.65], "O115": [-0.61, 2.01, 0.63], "O134": [0.55, -2.4, -0.7], "O84": [-0.41, 1.28, -2.23], "O215": [-2.2, 0.0, 1.79], "Al146": [1.03, 2.74, 0.41], "Al179": [-1.18, -2.43, -1.59], "Al192": [-3.06, -0.67, 0.31], "Al157": [-2.21, 1.82, 1.34], "Al171": [0.87, -2.85, 1.14], "Al169": [3.01, 0.7, -1.08], "Al154": [-1.58, -2.05, 2.05], "O260": [-3.08, 1.22, -0.35], "Ga14": [-2.05, 2.03, -1.74]}, "PBEsol's initial-state changes of the near atoms' lines, with no hole, eV": {"O113 1s": 0.03, "O62 1s": 0.05, "O210 1s": -0.08, "O115 1s": -0.07, "O134 1s": 0.41, "O84 1s": 0.38, "O215 1s": 0.4, "Al146 2p": -0.13, "Al179 2p": 0.0, "Al192 2p": -0.35, "Al157 2p": -0.16, "Al171 2p": 0.13, "Al169 2p": -0.02, "Al154 2p": 0.04, "O260 1s": -0.04, "Ga14 2p": 0.06}}], "agreement_of_the_functionals_on_the_changes": {"margin": 0.1, "all methods": {"on_each_atom's_sign": {"agree": 2, "disagree": 0}, "on_each_pair's_order": {"agree": 1, "disagree": 0}}, "r²SCAN against HSE06": {"on_each_atom's_sign": {"agree": 2, "disagree": 0}, "on_each_pair's_order": {"agree": 1, "disagree": 0}, "mean_difference": -0.02, "mean_absolute_difference_as_percent_of_the_mean_size": 8.9, "mean_absolute_difference_in_changes_between_atoms_as_percent_of_their_mean_size": 4.4}, "PBEsol against HSE06": {"on_each_atom's_sign": {"agree": 2, "disagree": 0}, "on_each_pair's_order": {"agree": 1, "disagree": 0}, "mean_difference": 0.0, "mean_absolute_difference_as_percent_of_the_mean_size": 0.0, "mean_absolute_difference_in_changes_between_atoms_as_percent_of_their_mean_size": 0.0}}, "median minutes for one hole on 32 CPUs, with each functional starting from the last one's orbitals": {"PBEsol": 6.8, "r²SCAN": 5.8, "HSE06": 59.1}, "run_times": ["single points of the ground state in VASP, in PBEsol, then r²SCAN, then HSE06, 2 runs (270 atoms): 5,961 to 6,063 s each on 32 vCPUs (AMD EPYC, Intel Xeon).", "single points with a core hole in VASP, in PBEsol, then r²SCAN, then HSE06, 14 runs (270 atoms): 3,416 to 5,467 s each on 32 vCPUs (AMD EPYC, Intel Xeon)."]}